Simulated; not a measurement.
{"formula": "Y3AsP2", "space_group": "P-3m1", "property": "orbital make-up of the electronic states", "method": {"name": "r²SCAN, with Löwdin's projections of the states", "program": "our DFT code", "known_error": "In our tests on 61 crystals, our DFT code and VASP agreed within 0.05 eV on a centre and 1 point on a share nine times in ten, but another choice of orbitals often changes a share by 10 to 60% of itself, and typically moves a centre by 0.1 eV, or by 0.3 for an early metal's d and 0.7 for a metal's p."}, "notes": ["Our DFT code projects the states on free atoms' orbitals, made orthogonal by Löwdin's method, and our own script averages over energy, so counts and shares are approximate.", "A shell's centre is the mean energy of the middle 80% of its filled states, over all its element's atoms, and its marks are the means around their 10% and 90% points. Its count includes its share of the bonds, so a formally empty shell has one too.", "Energies are from the Fermi level, and states are counted down to −17 eV. A shell may have gaps between its marks, so its centre is a mean and needn't be a level. Weight in a distant band can pull a mark far out, and the centre too.", "Densities of states are of both spins, and are converged to about 5%, except beside narrow peaks and in dips. Those at the Fermi level are averaged over about 0.1 eV, so beside a steep edge they take in its tail.", "The rest of the states lies in shells that aren't named, such as most elements' outer s, or in no orbital, as between the atoms. Most metals' empty p shells aren't projected on, so their neighbours' counts and shares take in part of that weight.", "The d shell of Y is wide enough to take in part of the neighbours' states, so its weight in the filled states and at the Fermi level can be too high."], "values": {"filled_shells": {"Y 4d": {"electrons_per_atom": 1.9, "centre_eV": null, "lower_mark_eV": null, "upper_mark_eV": -1.3}, "As 4s": {"electrons_per_atom": 1.5, "centre_eV": -10.23, "lower_mark_eV": -10.7, "upper_mark_eV": -9.5}, "As 4p": {"electrons_per_atom": 4.0, "centre_eV": -2.1, "lower_mark_eV": -3.5, "upper_mark_eV": -1.0}, "P 3p": {"electrons_per_atom": 4.0, "centre_eV": -2.28, "lower_mark_eV": -3.6, "upper_mark_eV": -1.2}}, "states_at_the_fermi_level_per_eV_per_atom": 0.077, "mean_states_per_eV_per_atom_in_ranges_from_the_fermi_level": {"−1.5 to 0 eV": 0.36, "−0.3 to 0 eV": 0.069, "0 to 0.3 eV": 0.072, "0 to 1.5 eV": 0.16}, "shares_at_the_fermi_level_percent": {"Y 4d": 50, "P 3p": 28, "As 4p": 19, "the rest": 3}, "states_at_the_fermi_level_per_eV_per_atom_of_its_element": {"Y 4d": 0.077, "As 4s": 0.0, "As 4p": 0.085, "P 3p": 0.065}}, "structure": {"cell": {"a": 4.051, "c": 9.931}, "sites": [["Y", "1a", 0, 0, 0], ["Y", "2d", "1/3", "2/3", 0.328], ["As", "1b", 0, 0, 0.5], ["P", "2d", "1/3", "2/3", 0.8356]], "relaxed_in": "r²SCAN", "starting_structure": "a calculated one from the Open Quantum Materials Database"}, "ground_state": {"method": "r²SCAN", "program": "our DFT code", "energy_above_hull_meV_per_atom": 3, "magnetic_order": "none"}, "notes_on_the_results": {"notes": ["Part of Y 4d lies far down, among the s bands, which pull its lower mark down to −8.9 eV, and can pull its centre too, which comes out at −2.84 eV, so neither is given as a value.", "Within 1.5 eV of the Fermi level the density of states, per eV and atom and averaged over about 0.1 eV, is highest (0.96) at the lower end of that range. Within 1.5 eV of the Fermi level it is lowest (0.067) at −0.10 eV."]}, "run_times": {"this_property": ["Our DFT code, r²SCAN single point with density of states (6 atoms, 400 k-points, 2,527-point k-mesh for the density of states): 10 s on 16 vCPUs (AMD EPYC)."]}}